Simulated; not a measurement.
{"material": "monolayer SnSe on Mo(110)", "family": "contacts to monolayer semiconductors", "design": {"channel": "SnSe", "contact": "Mo", "face": null}, "system": "monolayer SnSe on Mo(110)", "channel": "SnSe", "contact": "Mo", "contact_structure": "bcc", "contact_face": "(110)", "method": "One unstrained sheet on a slab of the contact, relaxed in r²SCAN+rVV10 by our DFT code, with 0.1 eV of Gaussian smearing, from a structure that the learned potential PET-MAD had chosen and relaxed. The Fermi level and the electrostatic potential are from r²SCAN+rVV10 single points in our DFT code. The work of separation is from r²SCAN+rVV10 single points on the whole and its two parts, in our DFT code. The free sheet's HSE06 band edges, from our DFT code, with corrections for spin–orbit coupling and the k-mesh from r²SCAN+rVV10 in VASP 6.6.1 (our patched build), are placed by the electrostatic potential at the sheet's innermost atoms. The values are the cells' weighted mean.", "check_against_measurements": {"summary": "Against published spectra of 18 monolayers on clean conductors (such as those of Bruix et al.), hole barriers were 0.20 eV off (root mean square, and 0.64 at worst), and the change from one channel to another 0.13 eV off, while three monolayer transistors' electron barriers (Xing et al. and Liu et al.) were 0.16 to 0.63 eV under the calculated ones. The change from one contact to another is much less sure: in those spectra it was 0.23 eV off, no better than predicting no change (0.20), and in devices, mostly of thicker flakes that were calculated as one sheet, it was 0.34 eV off against 0.42, a gain that rests on one laboratory's series, with only 5 of 14 large calculated changes measured at half their size or more. One more measured contact gave no result, as its relaxation didn't settle. A later comparison, with one spectrum each of MoSSe, WSSe, PtTe₂, phosphorene, arsenene and PbI₂ (such as that of Sakano et al.), was worse: their hole barriers were 0.38 eV off (0.73 for phosphorene), and a change of channel 0.41 eV, against 0.73 for predicting none. Beyond those, only the dichalcogenides of Mo and W, PtSe₂, InSe and GaSe were compared. The other properties, the metallic compounds and most of the other contacts weren't.", "properties": {"electron barrier": {"bar": "missed, with an error of 0.23 eV in a change of contact in spectra, against 0.20 for predicting no change, though it met the bar in devices and, over all the spectra, for a change of channel", "least_change_taken_as_resolved": "0.45 eV"}, "hole barrier": {"bar": "missed, with an error of 0.23 eV in a change of contact in spectra, against 0.20 for predicting no change, though it met the bar in devices and, over all the spectra, for a change of channel", "least_change_taken_as_resolved": "0.45 eV"}}, "failed": {"a barrier's change between two contacts, against spectra": "an error in a change of 0.23 eV, against a bar of 0.40 and 0.20 for predicting no change, though it beat that against devices"}}, "limits": "This is an ideal, clean and static contact to an undoped sheet, unlike a metal that is evaporated straight onto one. The free sheet's edges are moved rigidly, which leaves out the contact's screening of the gap and the mixing of their states. Barriers read from transistors can be far lower. Only pure Fe, Co and Ni have spin, and no charge density wave is looked for, though a contact's free top layer can relax into one. The sheet can shift one thin slab's work function by up to about 0.3 eV.", "caution": "Some of these results are doubtful; see the notes after them.", "definitions": "The electron barrier is the sheet's conduction edge less the Fermi level, and the hole barrier the Fermi level less its valence edge. The spacing is between the two facing planes of atoms. Each element of the sheet's lower face counts as a plane of its own, and the spacing is to the mean height of whichever lies lower. The work of separation parts the two without letting either relax.", "free_sheet": {"structure": "puckered", "lattice_A": [4.163, 4.5], "ionisation_energy_eV": 4.752, "electron_affinity_eV": 3.206}, "values": {"electron_barrier_eV": 0.498, "hole_barrier_eV": 1.047, "work_function_of_slab_underside_eV": 4.689, "vacuum_level_change_on_adding_sheet_eV": -0.213, "rigid_work_of_separation_J_per_m2": 3.467, "spacing_between_outer_planes_A": 2.022}, "cells": [{"contact_thickness": "4 planes", "contact_strains": [0.0122, -0.0068], "area_A2": 56.21, "weight": 0.5, "values": {"electron_barrier_eV": 0.485, "hole_barrier_eV": 1.06, "work_function_of_slab_underside_eV": 4.683, "vacuum_level_change_on_adding_sheet_eV": -0.225, "rigid_work_of_separation_J_per_m2": 3.482, "spacing_between_outer_planes_A": 2.021}, "largest_force_eV_per_A": 0.031, "structure_from_learned_potential": {"cell_A": [[0.0, 4.5, 0.0], [-12.489, 0.0, 0.0], [0.0, 0.0, 26.292]], "symbols": ["Sn", "Sn", "Se", "Se", "Sn", "Sn", "Se", "Se", "Sn", "Sn", "Se", "Se", "Mo", "Mo", "Mo", "Mo", "Mo", "Mo", "Mo", "Mo", "Mo", "Mo", "Mo", "Mo", "Mo", "Mo", "Mo", "Mo", "Mo", "Mo", "Mo", "Mo", "Mo", "Mo", "Mo", "Mo", "Mo", "Mo", "Mo", "Mo", "Mo", "Mo", "Mo", "Mo"], "positions_A": [[-15.924, 2.896, 15.96], [-15.032, 7.067, 18.811], [-16.647, 4.873, 18.874], [-14.067, 5.216, 15.546], [-12.211, 3.141, 17.511], [-9.893, 6.62, 19.275], [-12.179, 5.194, 19.292], [-10.883, 5.187, 15.514], [-9.065, 2.971, 16.106], [-6.21, 6.575, 18.406], [-8.117, 4.732, 18.447], [-6.227, 5.978, 15.514], [0.001, -0.041, 13.613], [-1.56, 2.27, 13.516], [-3.116, -0.05, 13.6], [-4.694, 2.256, 13.564], [-6.236, -0.042, 13.517], [-7.797, 2.276, 13.598], [-9.351, -0.045, 13.578], [-10.917, 2.274, 13.5], [-10.928, 0.0, 11.37], [0.0, 2.25, 11.37], [-1.561, 0.0, 11.37], [-3.122, 2.25, 11.37], [-4.684, 0.0, 11.37], [-6.245, 2.25, 11.37], [-7.806, 0.0, 11.37], [-9.367, 2.25, 11.37], [-9.367, 0.0, 9.12], [-10.928, 2.25, 9.12], [0.0, 0.0, 9.12], [-1.561, 2.25, 9.12], [-3.122, 0.0, 9.12], [-4.684, 2.25, 9.12], [-6.245, 0.0, 9.12], [-7.806, 2.25, 9.12], [-7.806, 0.0, 7.0], [-9.367, 2.25, 7.0], [-10.928, 0.0, 7.0], [0.0, 2.25, 7.0], [-1.561, 0.0, 7.0], [-3.122, 2.25, 7.0], [-4.684, 0.0, 7.0], [-6.245, 2.25, 7.0]]}, "structure_after_dft": {"cell_A": [[0.0, 4.5, 0.0], [-12.489, 0.0, 0.0], [0.0, 0.0, 26.292]], "symbols": ["Sn", "Sn", "Se", "Se", "Sn", "Sn", "Se", "Se", "Sn", "Sn", "Se", "Se", "Mo", "Mo", "Mo", "Mo", "Mo", "Mo", "Mo", "Mo", "Mo", "Mo", "Mo", "Mo", "Mo", "Mo", "Mo", "Mo", "Mo", "Mo", "Mo", "Mo", "Mo", "Mo", "Mo", "Mo", "Mo", "Mo", "Mo", "Mo", "Mo", "Mo", "Mo", "Mo"], "positions_A": [[-15.981, 2.987, 15.828], [-15.001, 7.397, 18.576], [-16.447, 5.196, 19.296], [-14.076, 5.23, 15.578], [-11.991, 3.042, 17.756], [-9.688, 6.526, 19.606], [-12.014, 5.202, 19.484], [-10.856, 5.201, 15.536], [-9.046, 2.97, 16.05], [-6.084, 6.609, 18.321], [-8.023, 4.771, 18.467], [-6.218, 5.929, 15.516], [-0.003, 0.01, 13.617], [-1.549, 2.272, 13.502], [-3.082, 0.01, 13.502], [-4.733, 2.232, 13.513], [-6.241, -0.034, 13.485], [-7.788, 2.246, 13.558], [-9.377, -0.018, 13.511], [-10.944, 2.267, 13.487], [-10.928, 0.0, 11.338], [0.0, 2.25, 11.338], [-1.561, 0.0, 11.338], [-3.122, 2.25, 11.338], [-4.684, 0.0, 11.338], [-6.245, 2.25, 11.338], [-7.806, 0.0, 11.338], [-9.367, 2.25, 11.338], [-9.367, 0.0, 9.111], [-10.928, 2.25, 9.111], [0.0, 0.0, 9.111], [-1.561, 2.25, 9.111], [-3.122, 0.0, 9.111], [-4.684, 2.25, 9.111], [-6.245, 0.0, 9.111], [-7.806, 2.25, 9.111], [-7.806, 0.0, 6.991], [-9.367, 2.25, 6.991], [-10.928, 0.0, 6.991], [0.0, 2.25, 6.991], [-1.561, 0.0, 6.991], [-3.122, 2.25, 6.991], [-4.684, 0.0, 6.991], [-6.245, 2.25, 6.991]]}}, {"contact_thickness": "5 planes", "contact_strains": [0.0122, -0.0068], "area_A2": 56.21, "weight": 0.5, "values": {"electron_barrier_eV": 0.51, "hole_barrier_eV": 1.035, "work_function_of_slab_underside_eV": 4.695, "vacuum_level_change_on_adding_sheet_eV": -0.2, "rigid_work_of_separation_J_per_m2": 3.452, "spacing_between_outer_planes_A": 2.023}, "largest_force_eV_per_A": 0.024, "structure_from_learned_potential": {"cell_A": [[0.0, 4.5, 0.0], [-12.489, 0.0, 0.0], [0.0, 0.0, 28.671]], "symbols": ["Sn", "Sn", "Se", "Se", "Sn", "Sn", "Se", "Se", "Sn", "Sn", "Se", "Se", "Mo", "Mo", "Mo", "Mo", "Mo", "Mo", "Mo", "Mo", "Mo", "Mo", "Mo", "Mo", "Mo", "Mo", "Mo", "Mo", "Mo", "Mo", "Mo", "Mo", "Mo", "Mo", "Mo", "Mo", "Mo", "Mo", "Mo", "Mo", "Mo", "Mo", "Mo", "Mo", "Mo", "Mo", "Mo", "Mo", "Mo", "Mo", "Mo", "Mo"], "positions_A": [[-16.014, 2.907, 18.151], [-15.136, 7.166, 21.004], [-16.694, 4.983, 21.51], [-14.043, 5.243, 17.789], [-12.238, 3.081, 19.889], [-9.831, 6.619, 21.671], [-12.144, 5.195, 21.633], [-10.866, 5.166, 17.745], [-9.083, 2.962, 18.343], [-6.199, 6.607, 20.593], [-8.134, 4.776, 20.692], [-6.22, 5.968, 17.739], [0.004, -0.035, 15.847], [-1.562, 2.284, 15.764], [-3.111, -0.037, 15.84], [-4.708, 2.246, 15.768], [-6.237, -0.041, 15.743], [-7.802, 2.291, 15.842], [-9.348, -0.034, 15.797], [-10.916, 2.277, 15.742], [-10.928, 0.0, 13.596], [0.0, 2.25, 13.596], [-1.561, 0.0, 13.596], [-3.122, 2.25, 13.596], [-4.684, 0.0, 13.596], [-6.245, 2.25, 13.596], [-7.806, 0.0, 13.596], [-9.367, 2.25, 13.596], [-9.367, 0.0, 11.363], [-10.928, 2.25, 11.363], [0.0, 0.0, 11.363], [-1.561, 2.25, 11.363], [-3.122, 0.0, 11.363], [-4.684, 2.25, 11.363], [-6.245, 0.0, 11.363], [-7.806, 2.25, 11.363], [-7.806, 0.0, 9.119], [-9.367, 2.25, 9.119], [-10.928, 0.0, 9.119], [0.0, 2.25, 9.119], [-1.561, 0.0, 9.119], [-3.122, 2.25, 9.119], [-4.684, 0.0, 9.119], [-6.245, 2.25, 9.119], [-6.245, 0.0, 7.0], [-7.806, 2.25, 7.0], [-9.367, 0.0, 7.0], [-10.928, 2.25, 7.0], [0.0, 0.0, 7.0], [-1.561, 2.25, 7.0], [-3.122, 0.0, 7.0], [-4.684, 2.25, 7.0]]}, "structure_after_dft": {"cell_A": [[0.0, 4.5, 0.0], [-12.489, 0.0, 0.0], [0.0, 0.0, 28.671]], "symbols": ["Sn", "Sn", "Se", "Se", "Sn", "Sn", "Se", "Se", "Sn", "Sn", "Se", "Se", "Mo", "Mo", "Mo", "Mo", "Mo", "Mo", "Mo", "Mo", "Mo", "Mo", "Mo", "Mo", "Mo", "Mo", "Mo", "Mo", "Mo", "Mo", "Mo", "Mo", "Mo", "Mo", "Mo", "Mo", "Mo", "Mo", "Mo", "Mo", "Mo", "Mo", "Mo", "Mo", "Mo", "Mo", "Mo", "Mo", "Mo", "Mo", "Mo", "Mo"], "positions_A": [[-15.978, 2.961, 18.052], [-14.993, 7.34, 20.791], [-16.456, 5.149, 21.498], [-14.07, 5.198, 17.801], [-11.944, 2.999, 20.063], [-9.72, 6.453, 21.969], [-12.05, 5.15, 21.788], [-10.858, 5.181, 17.766], [-9.047, 2.965, 18.266], [-6.12, 6.562, 20.564], [-8.07, 4.744, 20.75], [-6.234, 5.932, 17.742], [-0.003, 0.005, 15.838], [-1.555, 2.27, 15.733], [-3.082, 0.016, 15.73], [-4.735, 2.23, 15.742], [-6.246, -0.041, 15.714], [-7.786, 2.245, 15.774], [-9.387, -0.011, 15.728], [-10.942, 2.265, 15.716], [-10.928, 0.0, 13.568], [0.0, 2.25, 13.568], [-1.561, 0.0, 13.568], [-3.122, 2.25, 13.568], [-4.684, 0.0, 13.568], [-6.245, 2.25, 13.568], [-7.806, 0.0, 13.568], [-9.367, 2.25, 13.568], [-9.367, 0.0, 11.352], [-10.928, 2.25, 11.352], [0.0, 0.0, 11.352], [-1.561, 2.25, 11.352], [-3.122, 0.0, 11.352], [-4.684, 2.25, 11.352], [-6.245, 0.0, 11.352], [-7.806, 2.25, 11.352], [-7.806, 0.0, 9.123], [-9.367, 2.25, 9.123], [-10.928, 0.0, 9.123], [0.0, 2.25, 9.123], [-1.561, 0.0, 9.123], [-3.122, 2.25, 9.123], [-4.684, 0.0, 9.123], [-6.245, 2.25, 9.123], [-6.245, 0.0, 7.011], [-7.806, 2.25, 7.011], [-9.367, 0.0, 7.011], [-10.928, 2.25, 7.011], [0.0, 0.0, 7.011], [-1.561, 2.25, 7.011], [-3.122, 0.0, 7.011], [-4.684, 2.25, 7.011]]}}], "notes_on_the_results": {"notes": ["in the first cell, the atoms of the sheet's second plane, which is its lowest when free, lie from 2.31 to 4.23 Å over the contact's top plane, and the barriers are means over places that differ by up to 0.08 eV", "in the second cell, the atoms of the sheet's second plane, which is its lowest when free, lie from 2.31 to 4.32 Å over the contact's top plane, and the barriers are means over places that differ by up to 0.07 eV", "a bond in the sheet has changed by over 10%, so the barriers only say where the free sheet's edges would lie"]}, "run_times": ["starting structure from the learned potential PET-MAD, 2 runs (44 to 52 atoms): 62 to 79 s each on 16 vCPUs (AMD EPYC).", "r²SCAN+rVV10 relaxation in our DFT code, 2 runs (44 to 52 atoms): 276 to 371 s each on 16 vCPUs (AMD EPYC).", "r²SCAN+rVV10 single point in our DFT code, 2 runs (44 to 52 atoms): 122 to 172 s each on 16 vCPUs (AMD EPYC, Intel Xeon).", "r²SCAN+rVV10 single points on the whole and its two parts in our DFT code, 2 runs (44 to 52 atoms): 117 to 219 s each on 16 vCPUs (AMD EPYC, Intel Xeon)."]}